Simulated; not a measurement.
{"formula": "Sr6Bi2AsN", "space_group": "P2_1/c", "property": "band gap", "method": {"name": "HSE06, without phonons or spin–orbit coupling, but for the values that name the coupling", "program": "dft", "known_error": "In our tests on 56 compounds of Tl, Pb or Bi, HSE06 without spin–orbit coupling missed the measured gap by 0.5 eV on average, and was usually too wide."}, "notes": ["The change that spin–orbit coupling makes to the gap is from HSE06 made self-consistent with it.", "In our tests on 16 gaps under 4 eV, HSE06 with the coupling was 0.2 eV narrower than measured on average, and it can be 1 eV narrower in an ionic crystal."], "structure": {"cell": {"a": 7.712, "b": 7.811, "c": 13.413, "beta": 124.97}, "sites": [["Sr", "4e", 0.2005, 0.0156, 0.2664], ["Sr", "4e", 0.2577, 0.691, 0.0351], ["Sr", "4e", 0.3454, 0.2218, 0.0344], ["Bi", "4e", 0.2584, 0.0401, 0.7503], ["As", "2a", 0, 0, 0], ["N", "2d", 0.5, 0, 0.5]], "relaxed_in": "r²SCAN+rVV10", "starting_structure": "a calculated one from the Alexandria database"}, "values": {"band_gap_eV": 1.0, "gap_type": "direct", "valence_top_at": "Γ", "conduction_bottom_at": "Γ", "least_direct_gap_eV": 1.0, "band_gap_with_spin_orbit_eV": 0.72, "least_direct_gap_with_spin_orbit_eV": 0.72}, "ground_state": {"method": "r²SCAN+rVV10", "program": "dft", "energy_above_hull_meV_per_atom": 50, "band_gap_eV": 0.91, "band_gap_with_spin_orbit_eV": 0.7, "magnetic_order": "none"}, "notes_on_the_results": {"notes": ["The coupling changes the ground state's gap by at most a third, and on average narrows its direct gaps by under a third of the least one, so the bands are taken not to be inverted by it."]}, "run_times": {"this_property": ["HSE06 single point with band energies, 2 runs (20 atoms): 32 s (18 k-points, bands at 5 k-points) and 39 s (24 k-points, bands at 4 k-points) on 32 vCPUs (AMD EPYC).", "HSE06 single point with band energies (20 atoms, 8 k-points, bands at 3 k-points): 27 s on 16 vCPUs (AMD EPYC).", "HSE06+SOC single point (20 atoms, 18 k-points): 2.0 min on 32 vCPUs (AMD EPYC).", "Together these used 1.8 vCPU-hours."]}}